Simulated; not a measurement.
{"formula": "Y2RhIr3Ge4", "space_group": "P-4m2", "property": "orbital make-up of the electronic states", "method": {"name": "r²SCAN, with Löwdin's projections of the states", "program": "our DFT code", "known_error": "In our tests on 61 crystals, our DFT code and VASP agreed within 0.05 eV on a centre and 1 point on a share nine times in ten, but another choice of orbitals often changes a share by 10 to 60% of itself, and typically moves a centre by 0.1 eV, or by 0.3 for an early metal's d and 0.7 for a metal's p."}, "notes": ["Our DFT code projects the states on free atoms' orbitals, made orthogonal by Löwdin's method, and our own script averages over energy, so counts and shares are approximate.", "A shell's centre is the mean energy of the middle 80% of its filled states, over all its element's atoms, and its marks are the means around their 10% and 90% points. Its count includes its share of the bonds, so a formally empty shell has one too.", "Energies are from the Fermi level, and states are counted down to −12 eV, or −17 for Y 4d, Ge 4s and Ge 4p. A shell may have gaps between its marks, so its centre is a mean and needn't be a level. Weight in a distant band can pull a mark far out, and the centre too.", "Densities of states are of both spins, and are converged to about 5%, except beside narrow peaks and in dips. Those at the Fermi level are averaged over about 0.1 eV, so beside a steep edge they take in its tail.", "The rest of the states lies in shells that aren't named, such as most elements' outer s, or in no orbital, as between the atoms. Most metals' empty p shells aren't projected on, so their neighbours' counts and shares take in part of that weight.", "The d shell of Y is wide enough to take in part of the neighbours' states, so its weight in the filled states and at the Fermi level can be too high.", "These states are calculated without spin–orbit coupling, which would split Ir 5d."], "values": {"filled_shells": {"Y 4d": {"electrons_per_atom": 2.0, "centre_eV": -2.76, "lower_mark_eV": -8.1, "upper_mark_eV": -0.3}, "Rh 4d": {"electrons_per_atom": 8.4, "centre_eV": -2.88, "lower_mark_eV": -5.1, "upper_mark_eV": -1.4}, "Ir 5d": {"electrons_per_atom": 8.1, "centre_eV": -3.15, "lower_mark_eV": -5.5, "upper_mark_eV": -1.3}, "Ge 4s": {"electrons_per_atom": 1.3, "centre_eV": -9.62, "lower_mark_eV": -11.4, "upper_mark_eV": -4.5}, "Ge 4p": {"electrons_per_atom": 2.8, "centre_eV": -4.1, "lower_mark_eV": -6.8, "upper_mark_eV": -0.8}}, "states_at_the_fermi_level_per_eV_per_atom": 0.47, "mean_states_per_eV_per_atom_in_ranges_from_the_fermi_level": {"−1.5 to 0 eV": 0.52, "−0.3 to 0 eV": 0.53, "0 to 0.3 eV": 0.36, "0 to 1.5 eV": 0.42}, "shares_at_the_fermi_level_percent": {"Y 4d": 28, "Ir 5d": 28, "Ge 4p": 28, "Rh 4d": 7, "Ge 4s": 3, "the rest": 7}, "states_at_the_fermi_level_per_eV_per_atom_of_its_element": {"Y 4d": 0.66, "Rh 4d": 0.33, "Ir 5d": 0.43, "Ge 4s": 0.035, "Ge 4p": 0.32}}, "structure": {"cell": {"a": 4.193, "c": 10.07}, "sites": [["Y", "2g", 0, 0.5, 0.2538], ["Rh", "1a", 0, 0, 0], ["Ir", "1b", 0.5, 0.5, 0], ["Ir", "2g", 0, 0.5, 0.6302], ["Ge", "1c", 0.5, 0.5, 0.5], ["Ge", "1d", 0, 0, 0.5], ["Ge", "2g", 0, 0.5, 0.8693]], "relaxed_in": "r²SCAN", "starting_structure": "a calculated one from the Alexandria database"}, "ground_state": {"method": "r²SCAN", "program": "our DFT code", "energy_above_hull_meV_per_atom": 11, "magnetic_order": "none"}, "notes_on_the_results": {"notes": ["Within 1.5 eV of the Fermi level the density of states, per eV and atom and averaged over about 0.1 eV, is highest (0.59) at +0.90 eV. Within 1.5 eV of the Fermi level it is lowest (0.31) at +0.30 eV."]}, "run_times": {"this_property": ["Our DFT code, r²SCAN single point with density of states (10 atoms, 324 k-points, 1,792-point k-mesh for the density of states): 36 s on 16 vCPUs (AMD EPYC)."]}}